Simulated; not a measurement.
{"formula": "Ni2NbGa", "space_group": "Fm-3m", "property": "relaxed structure and ground state", "method": {"name": "r²SCAN", "program": "ABINIT 10.8.3", "in_general": "The crystal is relaxed with density functional theory in ABINIT, a plane-wave PAW code, using r²SCAN, a meta-GGA functional, with spin. DFT starts from a learned potential's guess (PET-MAD or PET-OMat) where that lies near the starting structure, and from the starting structure too where the guess goes far. A few collinear magnetic orders are tried wherever a moment survives, and the relaxation keeps the starting symmetry unless such an order lowers it. All this is at 0 K, for perfectly ordered crystals, without zero-point energy, spin–orbit coupling, a Hubbard U or long-range dispersion forces. ABINIT's PAW files are the JTH set, which was made with PBE."}, "values": {"volume_Å3_per_atom": 13.09, "density_g_per_cm3": 8.88, "formation_energy_eV_per_atom": -0.361, "band_gap_eV": 0.0, "magnetic_order": "none"}, "structure": {"cell": {"a": 5.939}, "sites": [["Ni", "8c", 0.25, 0.25, 0.25], ["Nb", "4a", 0, 0, 0], ["Ga", "4b", 0.5, 0.5, 0.5]], "relaxed_in": "r²SCAN", "starting_structure": "a calculated one from the Materials Project", "before_relaxation": {"space_group": "Fm-3m", "cell": {"a": 5.947}, "sites": [["Ni", "8c", 0.25, 0.25, 0.25], ["Nb", "4a", 0, 0, 0], ["Ga", "4b", 0.5, 0.5, 0.5]]}}, "notes_on_the_results": {"notes": ["Relaxed Ni₂NbGa: space group Fm-3m, 4 atoms in the primitive cell, 13.09 Å³ per atom, 8.88 g/cm³", "Neighbours: Ni has 4 Nb at 2.57 Å, 4 Ga at 2.57 Å and 6 Ni at 2.97 Å. Nb has 8 Ni at 2.57 Å and 6 Ga at 2.97 Å. Ga has 8 Ni at 2.57 Å and 6 Nb at 2.97 Å.", "Formation energy: −0.361 eV per atom, from ferromagnetic fcc Ni (space group Fm-3m), bcc Nb (space group Im-3m) and α-Ga (space group Cmce).", "Magnetism: no moments. No lower state came from starting with parallel or opposed spins.", "Band gap (r²SCAN): none, so it is a metal. The density of states at the Fermi level, averaged over about 0.1 eV, is 0.52 per eV per atom."]}, "run_times": {"this_calculation": ["ABINIT, r²SCAN single point, 11 runs (light settings): from 55 s (4 atoms, 432 k-points) to 15 min (8 atoms, 256 k-points, spin-polarised) on 16 vCPUs, summing to 54 min.", "The learned potential PET-OMat, finite-difference Hessian to precondition DFT's relaxation, 2 runs (4 atoms): 8 to 11 s each on 4 vCPUs.", "ABINIT, r²SCAN relaxation, 2 runs (4 atoms, 2 steps): 1.7 min (7×7×7 k-mesh) and 3.8 min (13×13×13 k-mesh) on 16 vCPUs (AMD EPYC).", "ABINIT, r²SCAN single point with band energies (4 atoms, 1,024 k-points, bands at 83 k-points): 96 s on 16 vCPUs (AMD EPYC).", "Together these used 16 vCPU-hours."]}}